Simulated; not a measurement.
{"formula": "Lu5GaS9", "space_group": "P-1", "property": "doping limits", "method": {"name": "r²SCAN supercells of the charged native defects, at one k-point, corrected for their size, and set against HSE06's band edges", "program": "VASP 6.6.1, with our DFT code for the band edges and the permittivity, and pydefect 0.10.1 for the correction", "known_error": "Where two crystals' limits differed by 0.75 eV or more, the one with the lower value had reached the higher measured carrier density in 26 of 26 p-type pairs, mostly against three oxides, and 36 of 47 n-type ones, and in wide gaps the limits can be too hopeful by 0.7 eV or more."}, "notes": ["The limits are from vacancies of Lu, Ga and S; interstitial Lu, Ga and S; the antisites S on Lu, S on Ga, Lu on S, Ga on S and Ga on Lu. Of the sites of Lu and S, only three each were calculated. Net charges are in brackets, with any spin. With its electrons paired, each is taken at its usual charges, or, if it has none, at growing charges of both signs, up to one that is too great for it, and beyond 4 only as far as its ions' full charges lead. Unpaired electrons are tried where one of those states has a level for them. A listed state needn't be the defect's stable one anywhere in the gap, and at a high charge may include carriers that the host traps beside it. The supercell has 60 atoms, and its images lie 11.4 Å apart. There, at one mean-value k-point, away from Γ, VASP relaxed 143 defect structures with PBEsol, and then, with r²SCAN, each defect's best at each charge that it held. A relaxation stops, often at its first step in the second functional, once it is predicted to gain under 4 meV more in the first or 8 meV in the second, and that gain is counted. One that runs out of steps may have up to 50 meV left. The size correction (after Kumagai and Oba) uses a static permittivity of 12.2 to 13.5 by axis.", "A limit is the Fermi level at which the first of these native defects costs nothing, and says nothing of whether a dopant dissolves or is shallow.", "The remaining notes are on the crystal's structure and ground state.", "The gap in r²SCAN is typically 20 to 30% too narrow, by our tests."], "structure": {"cell": {"a": 7.745, "b": 10.045, "c": 10.147, "alpha": 106.29, "beta": 100.27, "gamma": 101.86}, "sites": [["Lu", "2i", 0.0358, 0.1891, 0.4565], ["Lu", "2i", 0.1375, 0.8537, 0.2227], ["Lu", "2i", 0.2486, 0.4896, 0.0101], ["Lu", "2i", 0.3097, 0.8218, 0.8782], ["Lu", "2i", 0.361, 0.1575, 0.7668], ["Ga", "2i", 0.3772, 0.5978, 0.4747], ["S", "2i", 0.0484, 0.6678, 0.9572], ["S", "2i", 0.0869, 0.9819, 0.8147], ["S", "2i", 0.1396, 0.3217, 0.7359], ["S", "2i", 0.1884, 0.6634, 0.6097], ["S", "2i", 0.2324, 0.0038, 0.4942], ["S", "2i", 0.3258, 0.3508, 0.3996], ["S", "2i", 0.3493, 0.6766, 0.2794], ["S", "2i", 0.418, 0.9923, 0.1545], ["S", "2i", 0.4801, 0.3338, 0.0393]], "relaxed_in": "r²SCAN", "starting_structure": "a measured one from the Crystallography Open Database"}, "values": {"host_band_gap_eV": 2.76, "p_type_limit_above_valence_band_eV": 0.7, "n_type_limit_below_conduction_band_eV": 0.15, "growth_for_these_limits": "the best for each doping"}, "ground_state": {"method": "r²SCAN", "program": "our DFT code", "energy_above_hull_meV_per_atom": 0, "magnetic_order": "none"}, "notes_on_the_results": {"notes": ["Aligned by the mean electrostatic potential, HSE06's valence-band top lies 0.39 eV below r²SCAN's, and its conduction-band bottom 0.20 eV above r²SCAN's, whose gap is 2.17 eV with the supercell's settings. The chemical potentials are bounded by the crystal's competing phases, calculated in our DFT code with r²SCAN at 0 K. Any lower form of its own formula is ignored.", "p-type limit: 0.70 eV, counted from the valence-band top into the gap. With the Fermi level there, interstitial Lu (3+) costs nothing. This is in the growth that favours p-type doping most, with chemical potentials, counted from the elements at 0 K, of −5.81 eV for Lu, −2.03 eV for Ga and 0.00 eV for S, in equilibrium with elemental S and solid Ga₂S₃ from the Materials Project.", "In that growth, with the Fermi level at the valence-band top, the formation energies, in the order in which the donors would pin it, are −2.09 eV for interstitial Lu (3+), −0.78 eV for interstitial Ga (3+), 0.10 eV for interstitial Lu (2+, spin 1/2), 0.13 eV for interstitial Ga (2+, spin 1/2), 0.77 eV for Lu on S (5+), 1.31 eV for Ga on S (5+), 1.57 eV for Lu on S (4+, spin 1/2), 1.29 eV for S on Ga (3+), 0.87 eV for the S vacancy (2+), 2.11 eV for Ga on S (4+, spin 1/2), 1.88 eV for Ga on S (3+), 1.30 eV for S on Ga (2+, spin 1/2), 1.98 eV for Lu on S (3+), 1.03 eV for S on Ga (+), 1.12 eV for interstitial Ga (+), 1.28 eV for S on Lu (+), 3.00 eV for Ga on S (2+, spin 1/2), 4.04 eV for Lu on S (2+, spin 1/2), 4.32 eV for Ga on S (+) and 6.31 eV for Lu on S (+). Where a defect costs more at a greater charge, by these energies it never takes that charge with the Fermi level in the gap. Interstitial Lu (3+) has 6 S at 2.67 to 2.78 Å.", "n-type limit: 0.15 eV, counted from the conduction-band bottom into the gap. With the Fermi level there, the Lu vacancy (3−) costs nothing. The mean of this limit and that from DD-RSH-CAM's edge is too near zero to tell whether n-type doping is hindered. This is in the growth that favours n-type doping most, with chemical potentials, counted from the elements at 0 K, of −4.36 eV for Lu, −0.58 eV for Ga and −0.97 eV for S, in equilibrium with solid Lu₂S₃ (structure by analogy) and solid GaS from the Materials Project. The limit depends on how stable solid Lu₂S₃ really is, for which only a predicted structure was used.", "In that growth, with the Fermi level at the conduction-band bottom, the formation energies, in the order in which the acceptors would pin it, are −0.46 eV for the Lu vacancy (3−), 0.59 eV for the Ga vacancy (3−), 0.41 eV for Ga on Lu (2−), 1.00 eV for S on Lu (3−), 1.29 eV for the Lu vacancy (2−, spin 1/2), 0.69 eV for Ga on Lu (−, spin 1/2), 1.69 eV for interstitial S (2−), 1.75 eV for the Ga vacancy (2−, spin 1/2), 2.38 eV for S on Lu (2−, spin 1/2), 5.00 eV for Ga on S (3−), 4.45 eV for Ga on S (2−, spin 1/2), 2.35 eV for interstitial S (−, spin 1/2), 3.37 eV for S on Lu (−) and 3.91 eV for Ga on S (−, spin 1). Where a defect costs more at a greater charge, by these energies it never takes that charge with the Fermi level in the gap. Around the Lu vacancy (3−), its 6 nearest S (at first 2.64 to 2.71 Å away) move by up to 0.3 Å outwards.", "HSE06 often falls short in a gap this wide. DD-RSH-CAM, a hybrid whose exact exchange follows the crystal's screening in r²SCAN, puts the band edges 3.3 eV apart, by our DFT code and without spin–orbit coupling. With its edges in place of HSE06's, the same defects would give a p-type limit of 0.97 eV and an n-type limit of 0.42 eV. In our tests on four oxides and nitrides, published n-type limits lay within about 0.2 eV of DD-RSH-CAM's, and three p-type ones between the two hybrids'.", "S on Lu (3+) and S on Lu (2+) are left out, since each doesn't hold that charge here, and takes electrons from the valence band or from distant atoms. The S vacancy (2−), the S vacancy (−), S on Lu (5−), S on Lu (4−), Lu on S (−), Lu on S (3−) and Lu on S (2−) are left out, since each doesn't hold that charge here, and gives electrons to the conduction band or to distant atoms. Whether a defect holds a charge was tested only in PBEsol or r²SCAN, so a state that is left out might be held with the Fermi level between r²SCAN's band edge and HSE06's. The n-type limit lies beyond r²SCAN's own band edge, so such a state could pin the Fermi level sooner. A hole or an electron in a wide orbital that is made of a band's own states is taken to move with that band's edge from r²SCAN to HSE06. The formation energies above include that change, which is 0.20 eV for interstitial Lu (2+, spin 1/2), 0.39 eV for S on Ga (2+, spin 1/2) and 0.20 eV for Ga on S (2−, spin 1/2)."]}, "run_times": {"this_property": ["Our DFT code, r²SCAN single point (30 atoms, 12 k-points): 46 s on 4 vCPUs (Intel Xeon).", "Our DFT code, HSE06 single point (30 atoms, 12 k-points): 3.4 min on 32 vCPUs (Intel Xeon).", "Our DFT code, r²SCAN single point with band energies (30 atoms, 36 k-points, bands at 4 k-points): 12 s on 16 vCPUs (AMD EPYC).", "Our DFT code, r²SCAN DFPT Γ-point phonons, permittivity and Born charges with their ground state (30 atoms, 36 k-points, further k-points of its own for the field's response): 5.4 min on 16 vCPUs (AMD EPYC).", "pydefect, finite-size charge corrections, 180 runs: 1 to 3 s each on 4 vCPUs, summing to 6.7 min.", "Our DFT code, r²SCAN DFPT permittivity and Born charges with their ground state (30 atoms, 36 k-points, further k-points of its own for the field's response): 4.8 min on 16 vCPUs (Intel Xeon).", "Our DFT code, RPA@r²SCAN dielectric matrix at one q-point with its ground state (30 atoms, 1 k-point, 2,994 empty bands, 100 eV screening cutoff): 3.0 min on 16 vCPUs (Intel Xeon).", "Our DFT code, DD-RSH-CAM single point (30 atoms, 12 k-points): 4.6 min on 32 vCPUs (Intel Xeon).", "Its runs, timed or not, include those on the perfect crystal, and any on an element, but not those behind its hull of competing phases."]}}